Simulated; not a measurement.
{"formula": "GaAlVF6", "space_group": "P312", "property": "refractive index and optical absorption", "method": {"name": "r²SCAN+U by independent particles, moved to HSE06's gap, without excitons, local fields, phonons or spin–orbit coupling", "program": "dft", "known_error": "We have no test on magnets, and in our tests on 54 other crystals with direct gaps over 1.2 eV, it missed the refractive index measured below the gap by 3% on average."}, "notes": ["In a magnet one shift for all transitions is crude, and those within an ion's own shell, which colour many such crystals, are missing.", "The onsets share the error of HSE06's gap. In our tests on 44 magnetic insulators of 3d metals, HSE06 missed the measured gap, mostly an edge of absorption, by 0.7 eV on average, and was usually too wide.", "The remaining notes are on the crystal's structure and ground state.", "In our tests on five chlorides and bromides, the gap in r²SCAN with a U was up to 1.5 eV too narrow. We have tested no fluoride, whose gap may be several eV too narrow.", "r²SCAN+U can choose the wrong magnetic order, or give one to a crystal that really has none."], "caution": "The crystal's structure or ground state is in some doubt; see the notes after the results.", "values": {"refractive_index_at_long_wavelengths": 1.53, "electronic_permittivity": 2.35, "refractive_index_at_589_nm": 1.55, "birefringence_at_long_wavelengths": 0.002, "birefringence_at_589_nm": 0.002, "abbe_number": 37, "onset_of_direct_absorption_at_1_per_μm_eV": 4.06, "onset_above_band_gap_eV": 0.42, "onset_of_direct_absorption_at_10_per_μm_eV": 6.33, "direct_absorption_at_589_nm_per_μm": 0, "efficiency_of_an_ideal_solar_cell_0.5_μm_thick_by_direct_absorption_percent": 0.1}, "structure": {"cell": {"a": 5.254, "c": 5.527}, "sites": [["Ga", "1a", 0, 0, 0], ["Al", "1d", "1/3", "2/3", 0.5], ["V", "1f", "2/3", "1/3", 0.5], ["F", "6l", 0.0386, 0.3893, 0.3157]], "relaxed_in": "r²SCAN+U (U = 1 eV on V)", "starting_structure": "a calculated one from the Alexandria database"}, "ground_state": {"method": "r²SCAN+U", "program": "dft", "energy_above_hull_meV_per_atom": 131, "magnetic_order": "ferromagnetic", "kind_of_order_is_decided_in_this_method": false}, "notes_on_the_results": {"notes": ["Every transition is moved up by 1.06 eV, which makes the least direct gap 3.69 eV, as in HSE06. The band gap in HSE06 is 3.63 eV, and without phonons nothing is absorbed between the two.", "The transition across r²SCAN+U's least direct gap, at M, is forbidden or nearly so: its Kane energy 2|p|²/m is under 0.01 eV. The first transition at that point whose mean Kane energy is 1 eV or more lies 2.61 eV higher.", "Direct absorption that is under 1 per μm, but can still matter in a thick piece, begins at the least direct gap of 3.69 eV.", "Some polarisation reaches 1 per μm at 3.94 eV, and at 4.82 eV all of them do, a spread of 0.87 eV. By axis, it is first reached at 4.82 eV across c and 3.94 eV along c. In between, the strongest absorption falls back to 0.92 per μm, at 4.62 eV.", "Up to 11 eV, the mean ε₂, smoothed, has peaks of 3.0 at 7.0 eV and 3.3 at 7.6 eV.", "The remaining notes are on the crystal's structure and ground state.", "The magnetic order is undecided, since the lowest states are too close to rank with confidence.", "The gap depends on the order: in r²SCAN+U and on the same k-points, another state, with opposed spins and no net moment, has a gap that is 0.08 eV wider."]}, "run_times": {"this_property": ["HSE06 single point with band energies (9 atoms, 4×4×4 k-mesh, bands at 2 k-points, spin-polarised): 28 s on 16 vCPUs (AMD EPYC).", "r²SCAN+U single point with independent-particle optics, 2 runs (9 atoms, 384 k-points, spin-polarised): 63 s (1 k-point for the optics, 21 empty bands) and 12 min (34 empty bands) on 4 vCPUs (AMD EPYC).", "Together these used 59 vCPU-minutes."]}}